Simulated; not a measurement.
{"formula": "NaCN", "space_group": "Pmmn", "property": "surface energy and band edges", "of": {"face": "(1 1 1)", "termination": "N, with Na at 0.38 Å beneath it as cut"}, "method": {"name": "r²SCAN on a slab, with HSE06 for the band edges that are marked so", "program": "dft", "known_error": "In our tests on ten faces, ionisation energies were on average 0.4 eV off in HSE06 and 0.8 in r²SCAN, and up to 1.1 and 1.7 too low (MgO), and seven faces' affinities 0.3 and 0.4 eV off on average, and up to 0.9 and 1.2; the surface energy is untested."}, "notes": ["The cut breaks 10.8 Na–C (2.68 to 2.81 Å) and 10.8 Na–N (2.48 to 2.72 Å) bonds per nm², for the two new faces together.", "The slab is bare and stoichiometric. A learned potential (PET-OMat) chose its cut and starting positions, from which r²SCAN relaxed it, with its middle held. A reconstruction may have been missed.", "The remaining notes are on the crystal's structure and ground state.", "The gap in r²SCAN is typically 20 to 30% too narrow, by our tests."], "caution": "The crystal's structure or ground state is in some doubt; see the notes after the results.", "structure": {"origin_choice": 2, "cell": {"a": 3.604, "b": 5.392, "c": 4.853}, "sites": [["Na", "2a", 0.25, 0.25, 0.2147], ["C", "2b", 0.25, 0.75, 0.3768], ["N", "2b", 0.25, 0.75, 0.1361]], "relaxed_in": "r²SCAN", "starting_structure": "a calculated one from the Materials Project", "slab": {"atoms": 42, "thickness_A": 17.8, "surface_cell": {"a": 6.04, "b": 6.49, "gamma": 70.6}}}, "values": {"surface_energy_J_per_m2": 0.25, "ionisation_energy_eV": 7.11, "electron_affinity_eV": 1.44, "ionisation_energy_hse06_eV": 7.86, "electron_affinity_hse06_eV": 1.01, "gap_at_face_eV": 5.67, "tensile_surface_stress_averaged_over_directions_N_per_m": 0.0, "outer_atoms_move_out_from_slab_middle_A": {"N": -0.29}}, "ground_state": {"method": "r²SCAN", "program": "dft", "energy_above_hull_meV_per_atom": 191, "magnetic_order": "none"}, "notes_on_the_results": {"notes": ["Another cut of this face gives 0.23 J/m².", "The remaining notes are on the crystal's structure and ground state.", "Learned potentials relaxed some other structures of this formula and put them higher, and DFT didn't calculate them, so one may still be lower."]}, "run_times": {"this_property": ["The learned potential PET-OMat, first guess at the structure, which DFT may not use (6 atoms): 10 s on 4 vCPUs (AMD EPYC).", "The learned potential PET-OMat, screening and relaxations of candidate slabs, 3 runs (at most 128 atoms): from 60 s (1 face) to 3.2 min (12 faces) on 16 vCPUs, summing to 5.6 min.", "r²SCAN relaxation in a fixed cell, 8 runs (cell with vacuum): from 6 s (18 atoms, 20 k-points, 4 steps) to 18 s (42 atoms, 9 k-points, 7 steps) on 16 vCPUs (AMD EPYC), summing to 84 s.", "r²SCAN single point, 10 runs: from 3 s (6 atoms, 150 k-points) to 18 s (30 atoms, 16 k-points, cell with vacuum) on 4 vCPUs (AMD EPYC), summing to 93 s.", "r²SCAN single point, 5 runs (16 k-points, cell with vacuum): from 8 s (30 atoms) to 12 s (42 atoms) on 16 vCPUs (AMD EPYC), summing to 47 s.", "r²SCAN single point with band energies, 4 runs (cell with vacuum): from 6 s (24 atoms, 30 k-points, bands at 33 k-points) to 22 s (42 atoms, 16 k-points, bands at 20 k-points) on 16 vCPUs (AMD EPYC), summing to 67 s.", "r²SCAN single point with band energies, 2 runs (6 atoms, bands at 1 k-point): 3 s (54 k-points) and 4 s (72 k-points) on 4 vCPUs (AMD EPYC).", "HSE06 single point with band energies (6 atoms, 54 k-points, bands at 4 k-points): 6 s on 16 vCPUs (AMD EPYC).", "HSE06 single point, 4 runs (cell with vacuum): from 7 s (18 atoms, 12 k-points) to 15 s (30 atoms, 4 k-points) on 16 vCPUs (AMD EPYC), summing to 47 s.", "Together these used 2.7 vCPU-hours.", "These runs were for 4 cuts of its faces together."]}}